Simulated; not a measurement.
{"formula": "LaGa4Al2", "space_group": "Immm", "property": "relaxed structure and formation energy", "method": {"name": "r²SCAN", "program": "dft", "known_error": "On alloys and other crystals with few anions or none in our tests, it missed measured formation enthalpies by 0.05 eV per atom and volumes by 1.5% on average. Its competing phases and elements may have used any of our builds. Put on one zero, their energies agreed within 0.13 meV per atom in nine of ten, but about one magnetic run in fifty ended in another state."}, "notes": ["A learned potential took the relaxation's first steps, and DFT finished it. No distortion of lower symmetry was looked for, except any that an order of spins or orbitals brings, so the crystal may be unstable against one.", "The hull is built from a list of measured and predicted phases of these elements, in the same method. Most of those were relaxed by a learned potential and then loosely by DFT, which in a few left the potential's cell as it was.", "The states at the Fermi level are averaged over about 0.1 eV.", "A label such as Ga1 counts that element's sites, in the structure's order.", "The formation energy is relative to double hcp La, α-Ga and fcc Al.", "Our list of phases has no other structure of this formula, so none was compared."], "values": {"formation_energy_eV_per_atom": -0.379, "energy_above_hull_meV_per_atom": 27, "cohesive_energy_eV_per_atom": 3.59, "band_gap_eV": 0.0, "states_at_fermi_level_per_eV_per_atom": 0.13, "unenhanced_sommerfeld_coefficient_mJ_per_K2_per_mol_of_atoms": 0.3, "density_g_per_cm3": 5.51, "volume_Å3_per_atom": 20.32, "magnetic_order": "none", "dimensions_of_bonding": 3, "is_polar": false, "nearest_neighbours_Å": {"Ga–Ga": 2.46, "Ga–Al": 2.48, "La–Ga": 3.26}, "neighbours": {"La": "12 Ga (8 at 3.26 and 4 at 3.40 Å) and 4 Al at 3.43 Å", "Ga1": "3 Ga (1 at 2.46 and 2 at 2.55 Å), 2 Al at 2.60 Å and 4 La at 3.26 Å", "Ga2": "5 Al (1 at 2.48 and 4 at 3.02 Å), 2 Ga at 2.55 Å and 2 La at 3.40 Å", "Al": "7 Ga (1 at 2.48, 2 at 2.60 and 4 at 3.02 Å) and 2 La at 3.43 Å"}, "shortest_distances_of_other_pairs_Å": {"Al–Al": 3.87}, "lowest_mixture_of_other_formulas": [{"formula": "LaGa6", "space_group": "C2/m", "share_of_atoms": 0.5, "formation_energy_eV_per_atom": -0.419, "structure_is_from": "our own calculations"}, {"formula": "LaGa2Al2", "space_group": "I4/mmm", "share_of_atoms": 0.357, "formation_energy_eV_per_atom": -0.551, "structure_is_from": "the Materials Project"}, {"formula": "Al", "share_of_atoms": 0.143}], "energy_above_that_mixture_meV_per_atom": 27}, "structure": {"cell": {"a": 4.249, "b": 4.285, "c": 15.626}, "sites": [["La", "2a", 0, 0, 0], ["Ga", "4i", 0, 0, 0.4212], ["Ga", "4j", 0.5, 0, 0.3313], ["Al", "4j", 0.5, 0, 0.1726]], "relaxed_in": "r²SCAN", "before_relaxation": {"source": "a calculated one from the Alexandria database", "space_group": "Immm", "cell": {"a": 4.271, "b": 4.294, "c": 15.795}, "sites": [["La", "2a", 0, 0, 0], ["Ga", "4i", 0, 0, 0.4216], ["Ga", "4j", 0.5, 0, 0.3303], ["Al", "4j", 0.5, 0, 0.1719]]}}, "notes_on_the_results": {"notes": ["No lower state came from starting with parallel or opposed spins."]}, "run_times": {"relaxation_and_ground_state": ["The learned potential PET-MAD, first guess at the structure, which DFT may not use (7 atoms): 13 s on 4 vCPUs (AMD EPYC).", "r²SCAN single point, 6 runs (7 atoms): from 6 s (288 k-points, light settings) to 21 s (720 k-points) on 4 vCPUs (AMD EPYC), summing to 63 s.", "r²SCAN single point, 4 runs (14 atoms, 144 k-points, spin-polarised, light settings): 7 to 10 s each on 16 vCPUs (AMD EPYC), summing to 33 s.", "r²SCAN relaxation (7 atoms, 288 k-points, 5 steps): 8 s on 16 vCPUs (AMD EPYC).", "r²SCAN single point with band energies (7 atoms, 336 k-points, bands at 296 k-points): 8 s on 16 vCPUs (AMD EPYC).", "Together these used 18 vCPU-minutes."]}}